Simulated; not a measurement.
{"formula": "Ba3Tb2P4S16", "space_group": "Pbcn", "property": "relaxed structure and ground state", "method": {"name": "revPBE", "program": "our DFT code", "in_general": "The crystal is relaxed with density functional theory in our DFT code, a plane-wave PAW code, using revPBE, a GGA functional, with spin. DFT starts from a learned potential's guess (PET-MAD or PET-OMat) where that lies near the starting structure, and from the starting structure too where the guess goes far. A few collinear magnetic orders are tried wherever a moment survives, and the relaxation keeps the starting symmetry unless such an order lowers it. All this is at 0 K, for perfectly ordered crystals, without zero-point energy, spin–orbit coupling, a Hubbard U or long-range dispersion forces.", "caveats": ["Holding 4f in the core can leave false steps in formation energy against La and Lu, which keep it in the valence. We haven't measured them in revPBE. A frozen 4f shell overstates the lanthanides' contraction. In our r²SCAN tests against measured cells, insulators' volumes were typically 2% too large with Pr or Nd and 1 to 2% too small with Dy to Tm, against 0.5% too large with Y, La or Lu.", "Our PAW files hold the 4f electrons of Tb in the core, as those of a trivalent ion, so its 4f moments and levels are left out unless a method treats that shell by name."]}, "notes": ["Tb is calculated as trivalent, with its 4f electrons held in the core, so their moment and levels are left out. Its PAW file is pslibrary's, regenerated by Quantum ESPRESSO 7.5's atomic code with an added f projector that was set by agreement with VASP.", "Holding 4f in the core can leave false steps in formation energy against La and Lu, which keep it in the valence. We haven't measured them in revPBE. A frozen 4f shell overstates the lanthanides' contraction. In our r²SCAN tests against measured cells, insulators' volumes were typically 2% too large with Pr or Nd and 1 to 2% too small with Dy to Tm, against 0.5% too large with Y, La or Lu."], "values": {"volume_Å3_per_atom": 27.43, "density_g_per_cm3": 3.31, "formation_energy_eV_per_atom": -1.14, "band_gap_eV": 2.48, "least_direct_gap_eV": 2.48, "magnetic_order_without_4f_moments": "none"}, "structure": {"cell": {"a": 19.835, "b": 10.621, "c": 13.018}, "sites": [["Ba", "4c", 0, 0.109, 0.25], ["Ba", "8d", 0.2259, 0.206, 0.5931], ["Tb", "8d", 0.0722, 0.3748, 0.8867], ["P", "8d", 0.1014, 0.4958, 0.1403], ["P", "8d", 0.131, 0.0696, 0.9481], ["S", "8d", 0.0179, 0.3888, 0.0988], ["S", "8d", 0.0333, 0.124, 0.9138], ["S", "8d", 0.0676, 0.3232, 0.6696], ["S", "8d", 0.1487, 0.0725, 0.1055], ["S", "8d", 0.1488, 0.1043, 0.3885], ["S", "8d", 0.1495, 0.4362, 0.268], ["S", "8d", 0.1646, 0.4945, 0.5154], ["S", "8d", 0.189, 0.2142, 0.8831]], "relaxed_in": "revPBE", "starting_structure": "a measured one from the Crystallography Open Database", "before_relaxation": {"space_group": "Pbcn", "cell": {"a": 19.113, "b": 10.261, "c": 12.616}, "sites": [["Ba", "4c", 0, 0.1196, 0.25], ["Ba", "8d", 0.2278, 0.2111, 0.6112], ["Tb", "8d", 0.0736, 0.3715, 0.887], ["P", "8d", 0.1027, 0.4954, 0.1397], ["P", "8d", 0.1312, 0.0609, 0.9514], ["S", "8d", 0.0163, 0.3868, 0.1001], ["S", "8d", 0.0316, 0.1175, 0.9142], ["S", "8d", 0.0695, 0.3189, 0.6675], ["S", "8d", 0.1469, 0.0689, 0.1127], ["S", "8d", 0.1503, 0.1181, 0.3945], ["S", "8d", 0.1528, 0.4327, 0.2698], ["S", "8d", 0.1684, 0.4938, 0.5139], ["S", "8d", 0.1929, 0.2058, 0.8854]]}}, "measured": ["The calculation began from the structure of COD 4000674 (Klawitter et al., Chemistry of Materials, 2005, doi:10.1021/cm051860n)."], "notes_on_the_results": {"notes": ["Relaxed Ba₃Tb₂P₄S₁₆: space group Pbcn, 100 atoms in the primitive cell, 27.43 Å³ per atom, 3.31 g/cm³", "Neighbours: Ba1 has 8 S at 3.33 to 3.58 Å [distorted BaS₈ cube]. Ba2 has 9 S at 3.25 to 3.85 Å. Tb has 8 S at 2.80 to 3.09 Å. P1 and P2 have 4 S at 2.02 to 2.10 Å. S1 and S3 have 1 P at 2.07 to 2.08 Å, 2 Tb at 2.88 to 3.09 Å and 1 Ba at 3.52 to 3.58 Å. S2 and S6 have 1 P at 2.02 to 2.07 Å, 1 Tb at 2.80 to 2.96 Å and 1 Ba at 3.33 to 3.68 Å. S4 has 1 P at 2.08 Å and 3 Ba (1 at 3.33, 1 at 3.43 and 1 at 3.52 Å). S5 has 1 P at 2.03 Å and 2 Ba at 3.25 and 3.46 Å. S7 has 1 P at 2.05 Å, 1 Tb at 2.84 Å and 2 Ba at 3.28 and 3.45 Å. S8 has 1 P at 2.10 Å, 1 Tb at 2.88 Å and 2 Ba at 3.32 and 3.85 Å. The shortest Ba–P distance is 3.96 Å.", "Formation energy: −1.140 eV per atom, from bcc Ba (space group Im-3m), hcp Tb (space group P6_3/mmc), black P (space group Cmce; measured enthalpies usually start from red P or else from white P, which lies higher) and orthorhombic S₈ (space group Fddd).", "Magnetism: no moments survive from a start with parallel spins. Tb's 4f moment is left out, since its 4f electrons are held in the core.", "Band gap (revPBE): 2.48 eV, direct, at a point near k = (0, 0, 0.17). The conduction bands are as low at a point near k = (0.01, 0.24, 0.24), to within 0.01 eV. Here k is in the reciprocal axes of the conventional cell."]}, "run_times": {"this_calculation": ["The learned potential PET-OMat, first guess at the structure, which DFT may not use (100 atoms): 12 s on 4 vCPUs (Intel Xeon).", "Our DFT code, revPBE single point, 2 runs (100 atoms): 56 s (4 k-points, spin-polarised) and 62 s (18 k-points) on 16 vCPUs (AMD EPYC).", "Our DFT code, revPBE relaxation (100 atoms, 4 k-points, 10 steps): 9.1 min on 16 vCPUs (Intel Xeon).", "Our DFT code, revPBE single point with band energies, 3 runs (100 atoms, 4 k-points): from 3.9 min (bands at 25 k-points) to 7.8 min (bands at 21 k-points) on 16 vCPUs, summing to 18 min.", "Together these used 7.7 vCPU-hours."]}}